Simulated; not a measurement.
{"formula": "Sr2Ru5Ga9", "space_group": "I4/mmm", "property": "relaxed structure and formation energy", "method": {"name": "r²SCAN", "program": "dft", "known_error": "On alloys and other crystals with few anions or none in our tests, it missed measured formation enthalpies by 0.05 eV per atom and volumes by 1.5% on average. Its competing phases and elements may have used any of our builds. Put on one zero, their energies agreed within 0.13 meV per atom in nine of ten, but about one magnetic run in fifty ended in another state."}, "notes": ["A learned potential took the relaxation's first steps, and DFT finished it. No distortion of lower symmetry was looked for, except any that an order of spins or orbitals brings, so the crystal may be unstable against one.", "The hull is built from a list of measured and predicted phases of these elements, in the same method. Most of those were relaxed by a learned potential and then loosely by DFT, which in a few left the potential's cell as it was.", "In our tests the cohesive energies of 22 transition metals missed by 0.4 eV per atom on average, and a compound carries its elements' errors in proportion.", "The states at the Fermi level are averaged over about 0.1 eV.", "A label such as Ru1 counts that element's sites, in the structure's order.", "The formation energy is relative to fcc Sr (ferromagnetic in r²SCAN, unlike the real metal; the moments lower that metal by about 8 meV per Sr atom), hcp Ru and α-Ga.", "Our list of phases has no other structure of this formula, so none was compared."], "structure": {"cell": {"a": 6.226, "c": 13.618}, "sites": [["Sr", "4c", 0, 0.5, 0], ["Ru", "2a", 0, 0, 0], ["Ru", "4d", 0, 0.5, 0.25], ["Ru", "4e", 0, 0, 0.3221], ["Ga", "2b", 0, 0, 0.5], ["Ga", "16m", 0.2073, 0.2073, 0.1532]], "relaxed_in": "r²SCAN", "before_relaxation": {"source": "a calculated one, made by putting other elements into a structure from the Materials Project or the Crystallography Open Database and relaxing it with the learned potential PET-OMat", "space_group": "I4/mmm", "cell": {"a": 6.267, "c": 13.86}, "sites": [["Sr", "4c", 0, 0.5, 0], ["Ru", "2a", 0, 0, 0], ["Ru", "4d", 0, 0.5, 0.25], ["Ru", "4e", 0, 0, 0.3249], ["Ga", "2b", 0, 0, 0.5], ["Ga", "16m", 0.2077, 0.2077, 0.1528]]}}, "values": {"formation_energy_eV_per_atom": -0.39, "energy_above_hull_meV_per_atom": 50, "cohesive_energy_eV_per_atom": 4.18, "band_gap_eV": 0.0, "states_at_fermi_level_per_eV_per_atom": 0.39, "unenhanced_sommerfeld_coefficient_mJ_per_K2_per_mol_of_atoms": 0.92, "density_g_per_cm3": 8.23, "volume_Å3_per_atom": 16.49, "magnetic_order": "none", "dimensions_of_bonding": 3, "is_polar": false, "nearest_neighbours_Å": {"Ru–Ga": 2.42, "Ga–Ga": 2.58, "Sr–Ga": 3.06}, "neighbours": {"Sr": "10 Ga (8 at 3.06 and 2 at 3.11 Å) and 4 Ru (2 at 3.11 and 2 at 3.40 Å)", "Ru1": "8 Ga at 2.77 Å and 4 Sr at 3.11 Å [cuboctahedron]", "Ru2": "8 Ga at 2.59 Å, 4 Ru at 3.26 Å and 2 Sr at 3.40 Å", "Ru3": "9 Ga (1 at 2.42, 4 at 2.60 and 4 at 2.94 Å)", "Ga1": "2 Ru at 2.42 Å (180° apart), 4 Sr at 3.11 Å and 8 Ga at 3.32 Å", "Ga2": "4 Ga (2 at 2.58, 1 at 2.74 and 1 at 3.32 Å), 5 Ru at 2.59 to 2.94 Å and 2 Sr at 3.06 Å"}, "lowest_mixture_of_other_formulas": [{"formula": "SrRu2Ga3", "space_group": "Cmcm", "share_of_atoms": 0.625, "formation_energy_eV_per_atom": -0.425, "structure_is_from": "OQMD"}, {"formula": "RuGa2", "space_group": "Fddd", "share_of_atoms": 0.312, "formation_energy_eV_per_atom": -0.439, "structure_is_from": "the Materials Project"}, {"formula": "SrGa2", "space_group": "P6/mmm", "share_of_atoms": 0.062, "formation_energy_eV_per_atom": -0.602, "structure_is_from": "the Materials Project"}], "energy_above_that_mixture_meV_per_atom": 50}, "notes_on_the_results": {"notes": ["No lower state came from starting with parallel or opposed spins."]}, "run_times": {"relaxation_and_ground_state": ["The learned potential PET-MAD, first guess at the structure, which DFT may not use (16 atoms): 11 s on 4 vCPUs (Intel Xeon).", "r²SCAN single point, 9 runs (16 atoms): from 9 s (128 k-points, light settings) to 60 s (392 k-points) on 4 vCPUs (Intel Xeon), summing to 4.7 min.", "r²SCAN single point, 3 runs (spin-polarised, light settings): from 11 s (16 atoms, 147 k-points) to 16 s (32 atoms, 64 k-points) on 16 vCPUs (AMD EPYC), summing to 39 s.", "r²SCAN relaxation (16 atoms, 147 k-points, 5 steps): 9 s on 16 vCPUs (AMD EPYC).", "r²SCAN single point with band energies (16 atoms, 200 k-points, bands at 99 k-points): 10 s on 16 vCPUs (AMD EPYC).", "Together these used 35 vCPU-minutes."]}}